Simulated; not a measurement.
{"formula": "C16H12N2O5Pb", "space_group": "C2/c", "property": "effective masses", "method": {"name": "r²SCAN+rVV10 without spin–orbit coupling or phonons, as the bare bands' conductivity masses, averaged over each edge's carriers at 300 K", "program": "The DFT code and BoltzTraP2 26.3.1", "known_error": "In our tests against HSE06 with spin–orbit coupling, r²SCAN's mean masses were 8% off for the electrons of 12 semiconductors and 13% off for the holes of nine, which were mostly too light."}, "notes": ["A carrier's mass is the harmonic mean over directions.", "The distance to the next band is the least at one k-point, among the states within 0.1 eV of the edge.", "Spin–orbit coupling on its heavy atoms can change the masses markedly.", "Values are capped at 50 mₑ. A heavier mass is only rough, and the interpolation's noise can make it far too light.", "Coordinates of k are in the reciprocal axes of the conventional cell.", "The remaining notes are on the crystal's structure and ground state.", "The gap in r²SCAN+rVV10 is typically 20 to 30% too narrow, by our tests."], "caution": "Some of these results are doubtful; see the notes after them.", "structure": {"cell": {"a": 10.098, "b": 19.584, "c": 8.707, "beta": 118.17}, "sites": [["N", "8f", 0.0544, 0.1447, 0.4273], ["H", "8f", 0.0569, 0.378, 0.4133], ["H", "8f", 0.0742, 0.4764, 0.9114], ["H", "8f", 0.1307, 0.0945, 0.659], ["H", "8f", 0.1433, 0.3147, 0.6839], ["H", "8f", 0.1715, 0.3996, 0.9959], ["H", "8f", 0.1905, 0.2014, 0.8378], ["Pb", "4e", 0, 0.0347, 0.25], ["C", "8f", 0.0292, 0.2051, 0.3429], ["C", "8f", 0.0296, 0.3311, 0.3382], ["C", "8f", 0.0595, 0.2683, 0.4321], ["C", "8f", 0.1162, 0.4303, 0.8769], ["C", "8f", 0.1104, 0.1446, 0.5987], ["C", "8f", 0.1195, 0.2666, 0.6145], ["C", "8f", 0.1446, 0.2046, 0.6976], ["C", "8f", 0.2353, 0.4504, 0.8241], ["O", "4e", 0, 0.6094, 0.25], ["O", "8f", 0.1599, 0.0118, 0.0705], ["O", "8f", 0.2268, 0.4276, 0.6854]], "relaxed_in": "r²SCAN+rVV10", "starting_structure": "a measured one from the Crystallography Open Database"}, "values": {"electron_mass_mₑ": 2.8, "electron_masses_by_direction_mₑ": {"at 10° from c": 1.1, "at 10° from the normal to the bc plane": 8.0, "along b": "over 50"}, "electron_mass_within_layers_mₑ": 1.9, "electron_density_of_states_mass_mₑ": 6.8, "effective_density_of_conduction_states_at_300_K_per_cm3": 4.5e+20, "conduction_bottom_at": "zone-boundary point k = (0.5, 0.5, −0.5)", "distance_to_the_next_conduction_band_eV": 0.0, "hole_mass_mₑ": 2.4, "hole_masses_by_direction_mₑ": {"at 6° from a": 0.94, "at 6° from the normal to the ab plane": 6.1, "along b": "over 50"}, "hole_mass_within_layers_mₑ": 1.6, "hole_density_of_states_mass_mₑ": 4.6, "effective_density_of_valence_states_at_300_K_per_cm3": 2.4e+20, "valence_top_at": "zone-boundary point k = (0.5, 0.5, 0)", "distance_to_the_next_valence_band_eV": 0.01}, "ground_state": {"method": "r²SCAN+rVV10", "program": "dft", "energy_above_hull_meV_per_atom": 200, "magnetic_order": "none"}, "notes_on_the_results": {"notes": ["Electrons, whose edge lies at the zone-boundary point k = (0.5, 0.5, −0.5): 1.06 mₑ at 10° from c, 7.96 at 10° from the normal to the bc plane and 5400 along b, with a harmonic mean of 2.81. Within the layers the mass runs from 1.06 mₑ at 10° from c to 7.96 at 10° from the normal to the bc plane, with a harmonic mean of 1.87. Their density-of-states mass, with all bands and valleys, is 6.82 mₑ. At the edge's own wavevector, the next band lies 0.22 eV higher. Among the states within 0.1 eV of the edge, that vertical distance falls to zero.", "Holes, whose edge lies at the zone-boundary point k = (0.5, 0.5, 0): 0.94 mₑ at 6° from a, 6.07 at 6° from the normal to the ab plane and 430 along b, with a harmonic mean of 2.44. Within the layers the mass runs from 0.94 mₑ at 6° from a to 6.07 at 6° from the normal to the ab plane, with a harmonic mean of 1.63. Their density-of-states mass, with all bands and valleys, is 4.56 mₑ. At the edge's own wavevector, the next band lies 0.20 eV lower. Among the states within 0.1 eV of the edge, that vertical distance falls to about 0.01 eV.", "HSE06 puts the conduction bottom near k = (0.29, 0.44, −0.55), so the electrons' masses may differ from these."]}, "run_times": {"this_property": ["r²SCAN+rVV10 single point with band energies, 7 runs (72 atoms, 16 k-points): from 12 s (bands at 2 k-points) to 1.9 min (bands at 320 k-points) on 16 vCPUs (AMD EPYC), summing to 5.9 min.", "BoltzTraP2, band interpolation and Boltzmann transport (72 atoms, 6 bands, 481 irreducible k-points): 12 s on 4 vCPUs (AMD EPYC).", "Together these used 95 vCPU-minutes."]}}